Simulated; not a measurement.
{"formula": "Y3Mg8", "space_group": "R-3m", "property": "Bader charges", "method": {"name": "r²SCAN, with Bader's analysis of the density", "program": "our DFT code", "known_error": "In our tests on over 100 crystals, our DFT code's and VASP's mean charges of an element differed by 0.01 e in the median, and by about 0.3 e at most, in perchlorates, where our DFT code's match a calculation with all the electrons."}, "notes": ["Sites are numbered by element in the order of the structure's list, and are given only where an element's atoms differ by 0.05 e or more.", "A Bader charge is not an oxidation state: in a salt it's usually smaller, and in an alloy it also counts how the atoms share the space.", "Our own script averages the atoms' charges, and gives any maximum of the density on a bond between two like atoms of a non-metal or metalloid to those atoms.", "Electrons between the atoms, as in an electride, count as an atom's unless the density has a maximum there."], "values": {"mean_charges_e": {"Y": 0.74, "Mg": -0.2}, "charges_of_unlike_sites_e": {"Y1": 0.85, "Y2": 0.69, "Mg1": -1.07, "Mg2": 0.2, "Mg3": 0.97, "Mg4": -0.88}, "mean_basin_volumes_Å3": {"Y": 25.4, "Mg": 24.0}, "electrons_outside_the_atoms_per_formula_unit": 0.65}, "structure": {"cell": {"a": 5.191, "c": 35.258}, "sites": [["Y", "3a", 0, 0, 0], ["Y", "6c", 0, 0, 0.4513], ["Mg", "6c", 0, 0, 0.0887], ["Mg", "6c", 0, 0, 0.1761], ["Mg", "6c", 0, 0, 0.2725], ["Mg", "6c", 0, 0, 0.3621]], "relaxed_in": "r²SCAN", "starting_structure": "a calculated one from the Alexandria database"}, "ground_state": {"method": "r²SCAN", "program": "our DFT code", "energy_above_hull_meV_per_atom": 23, "magnetic_order": "none"}, "notes_on_the_results": {"notes": ["The density has maxima away from the nuclei, whose 0.65 electrons per formula unit belong to no atom.", "The basins leave out 2% of the cell, where the density is under 0.001 electrons per bohr³ or belongs to no atom."]}, "run_times": {"this_property": ["Our DFT code, r²SCAN single point with Bader charges (11 atoms, 392 k-points): 25 s on 4 vCPUs (AMD EPYC)."]}}